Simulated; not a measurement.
{"formula": "Zn2GeSe4", "space_group": "I-42m", "property": "relaxed structure and formation energy", "method": {"name": "r²SCAN", "program": "dft", "known_error": "On compounds other than oxides and halides in our tests, it missed measured formation enthalpies by 0.06 eV per atom and volumes by 1.6% on average. Its competing phases and elements may have used any of our builds. Put on one zero, their energies agreed within 0.13 meV per atom in nine of ten, but about one magnetic run in fifty ended in another state."}, "notes": ["A learned potential took the relaxation's first steps, and DFT finished it. No distortion of lower symmetry was looked for, except any that an order of spins or orbitals brings, so the crystal may be unstable against one.", "The hull is built from a list of measured and predicted phases of these elements, in the same method. Most of those were relaxed by a learned potential and then loosely by DFT, which in a few left the potential's cell as it was.", "The formation energy is relative to hcp Zn, diamond Ge and trigonal Se.", "The relaxed crystal is itself among the listed phases, one from the Materials Project.", "The gap in r²SCAN is typically 20 to 30% too narrow, by our tests."], "structure": {"cell": {"a": 5.699, "c": 10.571}, "sites": [["Zn", "4d", 0, 0.5, 0.25], ["Ge", "2a", 0, 0, 0], ["Se", "8i", 0.2484, 0.2484, 0.3833]], "relaxed_in": "r²SCAN", "before_relaxation": {"source": "a calculated one from the Materials Project", "space_group": "I-42m", "cell": {"a": 5.696, "c": 10.582}, "sites": [["Zn", "4d", 0, 0.5, 0.25], ["Ge", "2a", 0, 0, 0], ["Se", "8i", 0.2483, 0.2483, 0.3834]]}}, "values": {"formation_energy_eV_per_atom": -0.613, "energy_above_hull_meV_per_atom": 10, "cohesive_energy_eV_per_atom": 3.03, "band_gap_eV": 2.0, "gap_is_direct": true, "least_direct_gap_eV": 2.0, "density_g_per_cm3": 5.02, "volume_Å3_per_atom": 24.52, "magnetic_order": "none", "dimensions_of_bonding": 3, "is_polar": false, "nearest_neighbours_Å": {"Ge–Se": 2.37, "Zn–Se": 2.46}, "neighbours": {"Zn": "4 Se at 2.46 Å [ZnSe₄ tetrahedron]", "Ge": "4 Se at 2.37 Å [GeSe₄ tetrahedron, angles 106 to 117°]", "Se": "1 Ge at 2.37 Å and 2 Zn at 2.46 Å"}, "shortest_distances_of_other_pairs_Å": {"Zn–Ge": 3.89}, "lowest_mixture_of_other_formulas": [{"formula": "ZnSe", "space_group": "F-43m", "share_of_atoms": 0.571, "formation_energy_eV_per_atom": -0.851, "structure_is_from": "the Materials Project"}, {"formula": "GeSe2", "space_group": "P2_1/c", "share_of_atoms": 0.429, "formation_energy_eV_per_atom": -0.317, "structure_is_from": "the Materials Project"}], "energy_above_that_mixture_meV_per_atom": 10}, "notes_on_the_results": {"notes": ["Through its 4 Se, Zn shares corners with 4 Zn (Zn–Se–Zn 110°) and 4 Ge. Through its 4 Se, Ge shares corners with 8 Zn.", "Another structure of this formula, one built by analogy with a form of Hg₂GeSe₄, in space group I-4, lies 7 meV per atom above the crystal.", "No moments survive from a start with parallel spins.", "The band gap is direct, at Γ."]}, "run_times": {"relaxation_and_ground_state": ["The learned potential PET-MAD, first guess at the structure, which DFT may not use (7 atoms): 16 s on 4 vCPUs (AMD EPYC).", "r²SCAN single point, 2 runs (7 atoms): 7 s (75 k-points, spin-polarised) and 9 s (245 k-points) on 4 vCPUs.", "r²SCAN relaxation (7 atoms, 75 k-points, 4 steps): 8 s on 4 vCPUs (Intel Xeon 6975P-C).", "r²SCAN single point with band energies, 2 runs (7 atoms, 75 k-points): 8 s (bands at 3 k-points) and 9 s (bands at 38 k-points) on 4 vCPUs (AMD EPYC).", "Together these used 3.8 vCPU-minutes."]}}